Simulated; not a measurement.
{"formula": "ZnPtF6", "space_group": "R-3", "property": "point defect", "of": {"defect": "F vacancy"}, "method": {"name": "DD-RSH-CAM supercell at one k-point, with the atoms held where r²SCAN left them after a search in PBEsol, and corrected for its size", "program": "VASP 6.6.1, with our DFT code for the band gap and the permittivities, and pydefect 0.10.1 for the correction", "known_error": "Seven anion vacancies' levels were 0.2 eV from measured ones on average."}, "notes": ["Charges from +1 to −1 were calculated, in a supercell of 64 atoms whose images lie 9.9 Å apart. There, at one k-point, VASP relaxed seven defect structures with PBEsol, and then, with r²SCAN, the best at each charge that the defect held. A relaxation stops, often at its first step in the second functional, once it is predicted to gain under 4 meV more in the first or 8 meV in the second, and that gain is counted. One that runs out of steps may have up to 50 meV left. The size correction (after Kumagai and Oba) uses a static permittivity of 5.3 to 6.1 by axis.", "The remaining notes are on the crystal's structure and ground state.", "In our tests on compounds of Rh, Ir, Pd, Pt or Au with oxygen or a halogen, the gap in r²SCAN was typically 30 to 50% narrower than HSE06's, which may itself be too wide.", "With spin–orbit coupling a gap in r²SCAN is usually too narrow, so it needn't be nearer the real one than the gap without."], "caution": "Some of these results are doubtful; see the notes after them.", "structure": {"cell": {"a": 4.971, "c": 13.79}, "sites": [["Zn", "3a", 0, 0, 0], ["Pt", "3b", 0, 0, 0.5], ["F", "18f", 0.0084, 0.3556, 0.2488]], "relaxed_in": "r²SCAN", "starting_structure": "a measured one from the Crystallography Open Database"}, "values": {"host_band_gap_eV": 7.49, "stable_charges": [1, 0, -1], "transition_levels": [{"charges": "+1/0", "above_valence_band_eV": 2.91, "below_conduction_band_eV": 4.58}, {"charges": "0/-1", "above_valence_band_eV": 6.0, "below_conduction_band_eV": 1.49}]}, "ground_state": {"method": "r²SCAN", "program": "our DFT code", "energy_above_hull_meV_per_atom": 0, "magnetic_order": "none"}, "notes_on_the_results": {"notes": ["VASP then ran DD-RSH-CAM on three of the defect's structures and on the perfect cell, with the atoms held. Those are the states that were stable in r²SCAN or might become so, and the hybrid hasn't tested any other charge. The valence-band top is the perfect cell's highest level, moved by r²SCAN's step from its k-point to the true top, and the gap of 7.5 eV is DD-RSH-CAM's by our DFT code. These values leave out spin–orbit coupling, which narrows the ground state's gap by 0.11 eV. DD-RSH-CAM's share of exact exchange falls from 100% at short range to 33% at long range, which is the inverse of the crystal's electronic permittivity, and is half way between at 0.3 Å. Where a band edge is made of d levels whose shell isn't full, DD-RSH-CAM's gap can be far too wide: by 1 to 3 eV in the monoxides from MnO to NiO (Liu et al., 2020, J. Phys.: Condens. Matter 32, 015502). In our tests it is 0.7 eV too wide in TiO₂, whose shell is empty, and in LiCoO₂, whose cobalt has no moment, it is 6.5 eV where HSE06 gives 4.2.", "As the Fermi level rises through the gap, the defect's charge goes from +1 to 0, then −1. (+1/0) lies 2.91 eV above the valence-band top and 4.58 eV below the conduction-band bottom. (0/−1) lies 6.00 eV above the valence-band top and 1.49 eV below the conduction-band bottom.", "Counting from the valence-band top, the study from r²SCAN's energies, in HSE06's gap of 4.4 eV, has (+1/0) at 1.19 eV; (0/−1) at 3.31 eV. That puts (+1/0) 3.17 eV and (0/−1) 1.05 eV below HSE06's conduction-band bottom.", "At a charge of +1, its nearest Pt (at first 1.95 Å away) moves about 0.1 Å outwards, and its nearest Zn (at first 2.02 Å away) moves about 0.3 Å outwards. At a charge of 0, with one unpaired electron and 80% of the atoms' spin on one Pt, its nearest Pt (at first 1.95 Å away) moves by under 0.05 Å on average, and its nearest Zn (at first 2.02 Å away) moves about 0.25 Å outwards. At a charge of −1, its nearest Pt (at first 1.95 Å away) moves about 0.25 Å inwards, and its nearest Zn (at first 2.02 Å away) moves about 0.85 Å inwards.", "At a charge of −1, DD-RSH-CAM leaves a force of 1.5 eV/Å, net of any in the perfect cell, on an atom, so that state might gain up to some tenths of an eV by relaxing.", "In the study in r²SCAN, the last electron at a charge of −1 is bound hardly more deeply, if at all, than one that traps itself in the perfect crystal, which gains 1.02 eV with its self-interaction avoided. So it may belong or pass to the host, and that charge may not be stable."]}, "run_times": {"this_property": ["Our DFT code, r²SCAN DFPT permittivity and Born charges with their ground state (8 atoms, 196 k-points): 60 s on 16 vCPUs (AMD EPYC).", "Our DFT code, RPA@r²SCAN dielectric matrix at one q-point with its ground state (8 atoms, 9 k-points, 883 empty bands, 150 eV screening cutoff): 22 s on 4 vCPUs (AMD EPYC).", "Our DFT code, DD-RSH-CAM single point (8 atoms, 98 k-points): 25 s on 16 vCPUs (AMD EPYC).", "Our DFT code, DD-RSH-CAM's screened stand-in single point with band energies (8 atoms, 98 k-points, bands at 1 k-point): 32 s on 16 vCPUs (AMD EPYC).", "Our DFT code, r²SCAN single point (8 atoms, 98 k-points): 3 s on 4 vCPUs (Intel Xeon).", "Our DFT code, HSE06 single point with band energies (8 atoms, 98 k-points, bands at 1 k-point): 16 s on 16 vCPUs (Intel Xeon).", "Our DFT code, r²SCAN single point with band energies (8 atoms, 6×6×6 k-mesh, bands at 4 k-points): 5 s on 4 vCPUs (Intel Xeon).", "Our DFT code, r²SCAN DFPT Γ-point phonons, permittivity and Born charges with their ground state (8 atoms, 196 k-points): 1.9 min on 16 vCPUs (Intel Xeon).", "pydefect, finite-size charge corrections, 8 runs: 2 s each on 4 vCPUs (AMD EPYC), summing to 16 s.", "Its runs, timed or not, include those on the perfect crystal, and the semilocal search for the defect's structures."]}}